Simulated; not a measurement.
{"formula": "RuP4", "space_group": "P-1", "property": "relaxed structure and ground state", "method": {"name": "vdW-DF3-opt2", "program": "VASP 6.6.1", "in_general": "The crystal is relaxed with density functional theory in VASP, a plane-wave PAW code, using vdW-DF3-opt2, a nonlocal van der Waals functional, with spin. DFT starts from a learned potential's guess (PET-MAD or PET-OMat) where that lies near the starting structure, and from the starting structure too where the guess goes far. A few collinear magnetic orders are tried wherever a moment survives, and the relaxation keeps the starting symmetry unless such an order lowers it. All this is at 0 K, for perfectly ordered crystals, without zero-point energy, spin–orbit coupling or a Hubbard U. VASP gives the energies, forces and stresses, and our own optimiser moves the atoms and the cell, with the stress corrected for the finite cutoff."}, "values": {"volume_Å3_per_atom": 15.64, "density_g_per_cm3": 4.78, "formation_energy_eV_per_atom": -0.478, "band_gap_eV": 1.05, "least_direct_gap_eV": 1.24, "magnetic_order": "none"}, "structure": {"cell": {"a": 4.734, "b": 7.172, "c": 7.557, "alpha": 111.1, "beta": 90.38, "gamma": 100.49}, "sites": [["Ru", "1a", 0, 0, 0], ["Ru", "2i", 0.0587, 0.6264, 0.3285], ["P", "2i", 0.176, 0.1622, 0.7853], ["P", "2i", 0.204, 0.7038, 0.8755], ["P", "2i", 0.2721, 0.4266, 0.4513], ["P", "2i", 0.3394, 0.9137, 0.562], ["P", "2i", 0.391, 0.1675, 0.2306], ["P", "2i", 0.4009, 0.6316, 0.1002]], "relaxed_in": "vdW-DF3-opt2", "starting_structure": "a measured one from the Crystallography Open Database", "before_relaxation": {"space_group": "P-1", "cell": {"a": 4.713, "b": 7.145, "c": 7.519, "alpha": 111.08, "beta": 90.35, "gamma": 100.48}, "sites": [["Ru", "1a", 0, 0, 0], ["Ru", "2i", 0.0583, 0.6206, 0.3286], ["P", "2i", 0.178, 0.1622, 0.7852], ["P", "2i", 0.2048, 0.7039, 0.8751], ["P", "2i", 0.2729, 0.4271, 0.4511], ["P", "2i", 0.3405, 0.9144, 0.563], ["P", "2i", 0.3914, 0.1679, 0.2315], ["P", "2i", 0.4021, 0.6317, 0.099]]}}, "measured": ["Measured at an unlisted temperature: a = 4.713 Å, b = 7.145 Å, c = 7.519 Å, α = 111.08°, β = 90.35° and γ = 100.48° (Braun and Jeitschko, Zeitschrift für anorganische und allgemeine Chemie 445, 157, 1978; COD 1534314). The relaxed volume is 1.3% larger. In the measured cell, the relaxed fractional coordinates put every atom within 0.05 Å of its measured place."], "notes_on_the_results": {"notes": ["Relaxed RuP₄: space group P-1, 15 atoms in the primitive cell, 15.64 Å³ per atom, 4.78 g/cm³", "Neighbours: Ru1 and Ru2 have 6 P at 2.33 to 2.41 Å [RuP₆ octahedron, angles 78 to 99°]. P1, P2 and P3 have 2 P at 2.17 to 2.25 Å and 2 Ru at 2.33 to 2.41 Å. P4, P5 and P6 have 3 P at 2.17 to 2.31 Å and 1 Ru at 2.34 to 2.38 Å. The shortest Ru–Ru distance is 3.65 Å.", "Formation energy: −0.478 eV per atom, from hcp Ru (space group P6_3/mmc) and black P (space group Cmce; measured enthalpies usually start from red P or else from white P, which lies higher).", "Magnetism: no moments survive from a start with parallel spins.", "Band gap (vdW-DF3-opt2): 1.05 eV, indirect, from a point near k = (−0.25, 0.35, 0.24) to a point near k = (−0.18, 0.06, 0.38). At their nearest, the two edges' k-points lie 0.26 Å⁻¹ apart. The least direct gap is 1.24 eV, at a point near k = (−0.22, 0.3, 0.23). Here k is in the reciprocal axes of the conventional cell."]}, "run_times": {"this_calculation": ["VASP, vdW-DF3-opt2 single point, 2 runs (15 atoms): 45 s (24 k-points, spin-polarised, light settings) and 77 s (96 k-points) on 32 vCPUs (AMD EPYC).", "The learned potential PET-OMat, finite-difference Hessian to precondition DFT's relaxation, 2 runs (15 atoms): 19 s each on 4 vCPUs (AMD EPYC).", "VASP, vdW-DF3-opt2 relaxation, 2 runs (15 atoms): 1.9 min (24 k-points, 4 steps) and 3.7 min (96 k-points, 3 steps) on 32 vCPUs (AMD EPYC).", "VASP, vdW-DF3-opt2 single point with band energies (15 atoms, 45 k-points, bands at 301 k-points): 3.3 min on 32 vCPUs (AMD EPYC).", "Together these used 5.9 vCPU-hours."]}}